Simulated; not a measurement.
{"formula": "Gd2Cl3", "space_group": "C2/m", "property": "a calculation that gave no result", "of": {"calculation": "magnetocrystalline anisotropy", "settings": {"functional": "r2SCAN", "self-consistent": true}}, "method": {"name": "magnetocrystalline anisotropy, for the crystal as relaxed in r²SCAN+rVV10", "program": "dft"}, "notes": ["The remaining notes are on the crystal's structure and ground state.", "r²SCAN+rVV10 can choose the wrong magnetic order, or give one to a crystal that really has none."], "caution": "The crystal's structure or ground state is in some doubt; see the notes after the results.", "structure": {"cell": {"a": 15.287, "b": 3.882, "c": 10.135, "beta": 117.94}, "sites": [["Gd", "4i", 0.0939, 0, 0.4517], ["Gd", "4i", 0.3624, 0, 0.2073], ["Cl", "4i", 0.1578, 0, 0.0086], ["Cl", "4i", 0.266, 0, 0.3787], ["Cl", "4i", 0.4519, 0, 0.7671]], "relaxed_in": "r²SCAN+rVV10", "starting_structure": "a measured one from the Crystallography Open Database"}, "ground_state": {"method": "r²SCAN+rVV10", "program": "dft", "energy_above_hull_meV_per_atom": 0, "magnetic_order": "antiferromagnetic"}, "notes_on_the_results": {"notes": ["The anisotropy is not settled, since the spins' response to spin–orbit coupling comes out unstable. An unstable response may be the method's fault, or the calculated collinear order may be no minimum.", "The remaining notes are on the crystal's structure and ground state.", "At its size, the gap in r²SCAN+rVV10 is typically 20 to 40% too narrow, by our tests, and can be under half the real one."]}, "run_times": {"this_calculation": ["r²SCAN single point with force-theorem magnetic anisotropy, stopped by an error, 3 runs (10 atoms, 81 k-points, spin-polarised): 77 s to 3.8 min each on 16 vCPUs (AMD EPYC), summing to 6.5 min."]}}